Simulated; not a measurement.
{"formula": "Nb3SBr7", "space_group": "P3m1", "property": "electric field gradients and quadrupole couplings", "method": {"name": "r²SCAN+rVV10", "program": "dft", "known_error": "In our tests on 74 crystals, 83 quadrupole couplings of various elements lay typically 10% from the measured ones, and within 25% four times in five, though small ones can be far off."}, "notes": ["The gradients are for atoms at rest. Vzz is the tensor's principal value of largest size. A coupling is the size of eQVzz/h, for the isotope's tabulated quadrupole moment Q (Stone, IAEA, INDC(NDS)-0833, 2021). A site's number counts its element's sites in the structure's order."], "caution": "Some of these results are doubtful; see the notes after them.", "values": {"sites": {"Nb": {"Vzz_1e21_V_per_m2": -10.4, "asymmetry": 0.0, "isotope": "93Nb", "quadrupole_coupling_size_MHz": 80.5, "highest_NQR_line_MHz": 13.4}, "S": {"Vzz_1e21_V_per_m2": -2.1, "asymmetry": 0.0, "isotope": "33S", "quadrupole_coupling_size_MHz": 3.53, "highest_NQR_line_MHz": 1.76}, "Br1": {"Vzz_1e21_V_per_m2": -8.32, "asymmetry": 0.0, "Vzz_axis": "along c", "isotope": "79Br", "quadrupole_coupling_size_MHz": 62.1, "highest_NQR_line_MHz": 31.1}, "Br2": {"Vzz_1e21_V_per_m2": 17.7, "asymmetry": 0.98, "isotope": "79Br", "quadrupole_coupling_size_MHz": 132, "highest_NQR_line_MHz": 76.1}, "Br3": {"Vzz_1e21_V_per_m2": -12.5, "asymmetry": 0.58, "Vzz_axis": "at 89° to its shortest bond (to Nb)", "isotope": "79Br", "quadrupole_coupling_size_MHz": 93.3, "highest_NQR_line_MHz": 49.2}}}, "structure": {"cell": {"a": 7.114, "c": 6.32}, "sites": [["Nb", "3d", 0.1347, 0.8653, 0], ["S", "1a", 0, 0, 0.2729], ["Br", "1b", "1/3", "2/3", 0.7775], ["Br", "3d", 0.5017, 0.4983, 0.2283], ["Br", "3d", 0.8308, 0.1692, 0.7324]], "relaxed_in": "r²SCAN+rVV10", "starting_structure": "a calculated one from the Materials Project"}, "ground_state": {"method": "r²SCAN+rVV10", "program": "dft", "energy_above_hull_meV_per_atom": 0, "magnetic_order": "none"}, "notes_on_the_results": {"notes": ["By Löwdin's projections, Br1's p orbital along the axis of Vzz holds 1.83 electrons, and the two across it 1.76 each on average; Br2's p orbital along the axis of Vzz holds 1.67 electrons, and the two across it 1.83 each on average; Br3's p orbital along the axis of Vzz holds 1.79 electrons, and the two across it 1.68 each on average. These counts move charge from anions to cations, so they compare only between sites with like neighbours, and to about 0.03 electron. In our tests an imbalance of under 0.2 electron followed the gradient poorly.", "Where the asymmetry is near 1, Vzz's sign and axis say little.", "The remaining notes are on the crystal's structure and ground state.", "At its size, the gap in r²SCAN+rVV10 is typically 20 to 40% too narrow, by our tests, and can be under half the real one."]}, "run_times": {"this_property": ["r²SCAN+rVV10 single point with electric field gradients (11 atoms, 162 k-points): 22 s on 4 vCPUs (AMD EPYC).", "r²SCAN+rVV10 single point (11 atoms, 162 k-points): 25 s on 4 vCPUs (AMD EPYC).", "Together these used 3.1 vCPU-minutes."]}}